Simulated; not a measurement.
{"series": "The residual resistivity of W (bcc) with Ta on sites of W", "what_changes": "their number", "about": "These values are gathered from the members' own records, and the series may have further members that aren't given here. A pair of members is compared in the methods that have both. The methods disagree on it if two put it in opposite orders, each by more than any stated margin, and it's otherwise too close to tell if one is within that margin. Signs are counted likewise. A percentage is null where the mean size is within the margin. Agreement between methods doesn't show that they're right.", "quantities": [{"quantity": "the residual resistivity, in µΩ·cm", "methods_and_checks": ["The Kubo–Greenwood formula on plane-wave DFT in VASP, with our own extrapolation from an added scattering rate η to none, in three random supercells of about 200 sites, with their atoms at rest after relaxations by a learned potential and then PBEsol. The cells' scatter leaves a value unsure by several per cent or more, in all the methods alike, so close members' order is unsure. We didn't calculate whether a crystal would hold so much disorder. We compared about 680 of our results with about 3 defects for each 100 sites, in PBEsol, with the dilute limit by another method and program, which they needn't match exactly. In hosts with ample carriers, about 530 defects with no spin gave a median of 0.99 times that limit, with four fifths between 0.78 and 1.22 times, and all between 0.3 and 2.5. Another 70 weak scatterers, whose limit is under 5 µΩ·cm, gave 0.8 to 2.3 times, and 34 that were run with spin 0.2 to 1.9. In semimetals and other hosts with few carriers, 46 gave 0.1 to 3.3 times. That leaves out the cases that we call unresolved and ten whose guests lay in another place, and no larger amount was compared. The functionals share these errors, so their spread is no bound on them. This method narrowly passed its lab check on crystals. r²SCAN (or PBEsol, for three with moments) was off by a factor of 1.32 on average, where our limit for passing is 1.35, against the measured residual resistivities of 21 crystals with 2 to 26% of vacancies or solutes. It gave 0.6 to 1.3 times the measured value, but 3.5 times for one nitride whose perfect crystal is unstable. It put in the right order all ten pairs that differ only in amount, and whose measured values differ by over 20%. None had interstitials or exchanged atoms, and none was of NiAl, TiN, Ru, Mo, Rh or Ir."], "members": [{"member": "6.0 for each 100 of all its sites", "note": "In r²SCAN, PBEsol and LDA a higher range of η moves the value by over 20%. Spin–orbit coupling, which these values lack, raised the resistivity of a lone defect of their sort by 30% in our other runs.", "r²SCAN": 1.8, "PBEsol": 1.8, "LDA": 1.8}, {"member": "12.0 for each 100 of all its sites", "note": "In r²SCAN, PBEsol and LDA a higher range of η moves the value by over 20%. Spin–orbit coupling, which these values lack, raised the resistivity of a lone defect of their sort by 30% in our other runs.", "r²SCAN": 4.4, "PBEsol": 4.1, "LDA": 4.1}, {"member": "25.0 for each 100 of all its sites", "note": "In r²SCAN, PBEsol and LDA a higher range of η moves the value by over 20%. Spin–orbit coupling, which these values lack, raised the resistivity of a lone defect of their sort by 30% in our other runs.", "r²SCAN": 6.4, "PBEsol": 5.8, "LDA": 5.3}], "agreement": {"margin": 2.0, "all methods": {"on_each_member's_sign": {"agree": 2, "disagree": 0, "too_close_to_tell": 1}, "on_each_pair's_order": {"agree": 2, "disagree": 0, "too_close_to_tell": 1}}, "PBEsol against r²SCAN": {"on_each_member's_sign": {"agree": 2, "disagree": 0, "too_close_to_tell": 1}, "on_each_pair's_order": {"agree": 2, "disagree": 0, "too_close_to_tell": 1}, "mean_difference": -0.3, "mean_absolute_difference_as_percent_of_the_mean_size": 7.1, "mean_absolute_difference_in_changes_between_members_as_percent_of_their_mean_size": 13.0}, "LDA against r²SCAN": {"on_each_member's_sign": {"agree": 2, "disagree": 0, "too_close_to_tell": 1}, "on_each_pair's_order": {"agree": 2, "disagree": 0, "too_close_to_tell": 1}, "mean_difference": -0.467, "mean_absolute_difference_as_percent_of_the_mean_size": 11.1, "mean_absolute_difference_in_changes_between_members_as_percent_of_their_mean_size": 23.9}}}]}